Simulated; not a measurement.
{"formula": "ScIn", "space_group": "P4/mmm", "property": "magnetic moments under pressure", "method": {"name": "r²SCAN, from cells of slightly less and more volume with the shape and atoms relaxed, at 0 K", "program": "dft", "known_error": "In our tests of r²SCAN on three strongly magnetic metals, the net moment's fall with pressure was within 12% of the measured one in two of them, but three times too small in YFe₂, and in 29 crystals whose d ln m/d ln V was 1 or more, another meta-GGA found no magnetic order in half, and typically differed by a factor of two in the rest."}, "notes": ["The remaining notes are on the crystal's structure and ground state.", "r²SCAN can give a metal moments that are too large, or that the real one lacks, and can choose the wrong order."], "caution": "The crystal's structure or ground state is in some doubt; see the notes after the results.", "values": {"log_moment_slope_with_log_volume": 0.47, "hydrostatic_bulk_modulus_GPa": 70.9}, "structure": {"cell": {"a": 3.195, "c": 4.365}, "sites": [["Sc", "1a", 0, 0, 0], ["In", "1d", 0.5, 0.5, 0.5]], "relaxed_in": "r²SCAN", "starting_structure": "a calculated one from the Materials Project"}, "ground_state": {"method": "r²SCAN", "program": "dft", "energy_above_hull_meV_per_atom": 0, "magnetic_order": "antiferromagnetic"}, "notes_on_the_results": {"notes": ["With 2% less and more volume (steps of 0.02 in ln V), and the shape and atoms relaxed, in the same magnetic order, the pressure changes by +1.49 and −1.35 GPa, which is a bulk modulus of 70.9 GPa. Each 1% of volume changes a by 0.36% and c by 0.28%.", "The integral of the spin density's size, which is 0.29 μB per atom, changes by −0.95% when squeezed and by +0.94% when stretched, so d ln m/d ln V is 0.47.", "The remaining notes are on the crystal's structure and ground state.", "Learned potentials relaxed some other structures of this formula and put them higher, and DFT didn't calculate them, so one may still be lower."]}, "run_times": {"this_property": ["r²SCAN relaxation in a fixed cell, 7 runs (4 atoms, 2,250 k-points, spin-polarised, 1 step): 9 to 11 s each on 16 vCPUs (AMD EPYC), summing to 67 s."]}}